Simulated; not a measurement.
{"formula": "HgZnS2", "space_group": "Pmn2_1", "property": "point defect", "of": {"defect": "interstitial S"}, "method": {"name": "HSE06 supercell at one k-point, with the atoms held where r²SCAN left them after a search in PBEsol, and corrected for its size", "program": "VASP 6.6.1, with our DFT code for the band gap and the permittivities, and pydefect 0.10.1 for the correction"}, "notes": ["Charges from +2 to −2 were calculated, in a supercell of 48 atoms whose images lie 9.6 Å apart. There, at one mean-value k-point, away from Γ, VASP relaxed 19 defect structures with PBEsol, and then, with r²SCAN, the best at each charge that the defect held. A relaxation stops, often at its first step in the second functional, once it is predicted to gain under 4 meV more in the first or 8 meV in the second, and that gain is counted. One that runs out of steps may have up to 50 meV left. The size correction (after Kumagai and Oba) uses a static permittivity of 12.1 to 14.9 by axis.", "VASP then ran HSE06 on three of the defect's structures and on the perfect cell, with the atoms held. Those are the states that were stable in r²SCAN or might become so, and the hybrid hasn't tested any other charge. The valence-band top is the perfect cell's highest level, moved by r²SCAN's step from its k-point to the true top, and the gap of 1.5 eV is HSE06's by our DFT code. These values leave out spin–orbit coupling, which hardly changes the ground state's gap.", "Only its likeliest places were calculated, so a lower one may have been missed. Only the nearest neighbours are listed, so longer bonds may be left out."], "caution": "The crystal's structure or ground state is in some doubt; see the notes after the results.", "values": {"host_band_gap_eV": 1.49, "stable_charges": [2, 0], "further_charges_may_be_stable": true, "transition_levels": [{"charges": "+2/0", "above_valence_band_eV": 0.49, "below_conduction_band_eV": 1.0}]}, "structure": {"cell": {"a": 3.957, "b": 7.012, "c": 6.495}, "sites": [["Hg", "2a", 0, 0.1002, 0], ["Zn", "2a", 0, 0.4212, 0.4962], ["S", "2a", 0, 0.1066, 0.6062], ["S", "2a", 0, 0.4409, 0.1331]], "relaxed_in": "r²SCAN", "starting_structure": "a calculated one from the Alexandria database"}, "ground_state": {"method": "r²SCAN", "program": "our DFT code", "energy_above_hull_meV_per_atom": 39, "magnetic_order": "none"}, "notes_on_the_results": {"notes": ["As the Fermi level rises through the gap, the defect's charge goes from +2 to 0. (+2/0) lies 0.49 eV above the valence-band top and 1.00 eV below the conduction-band bottom. It takes more than one electron at once, but there the charge +1 lies 0.07 eV higher, so near that a negative U isn't shown. No negative state was found to be stable in the gap.", "Counting from the valence-band top, the study from r²SCAN's energies, in the same gap, has (+2/+1) at 0.37 eV; (+1/0) at 0.46 eV.", "At a charge of 0, it has 1 S at 2.02 Å and 1 Zn at 2.31 Å, and one S atom has moved 1.1 Å away from it. At a charge of +2, it has 2 S at 2.07 to 2.10 Å, and one Hg atom has moved 0.9 Å away from it.", "The remaining notes are on the crystal's structure and ground state.", "Another structure of this formula, one built by analogy in space group P-4m2, lies 5 meV per atom below the crystal.", "Without spin–orbit coupling, a narrow gap in r²SCAN of a compound of Sb, Te, Hg or Tl can be too wide as well as too narrow."], "on_the_method": {"known_error": "This sort of defect wasn't checked systematically, but donors' levels deeper than 0.1 eV were 0.3 eV from measured ones on average, and anion vacancies' 0.5 eV."}}, "run_times": {"this_property": ["Our DFT code, r²SCAN single point (8 atoms, 54 k-points): 9 s on 4 vCPUs (Intel Xeon).", "Our DFT code, HSE06 single point (8 atoms, 108 k-points): 96 s on 16 vCPUs (Intel Xeon).", "Our DFT code, r²SCAN single point with band energies (8 atoms, 108 k-points, bands at 4 k-points): 12 s on 4 vCPUs (Intel Xeon).", "Our DFT code, r²SCAN DFPT Γ-point phonons, permittivity and Born charges with their ground state (8 atoms, 128 k-points, further k-points of its own for the field's response): 47 s on 16 vCPUs (Intel Xeon).", "pydefect, finite-size charge corrections, 18 runs: 2 to 3 s each on 4 vCPUs, summing to 37 s.", "Its runs, timed or not, include those on the perfect crystal, and the semilocal search for the defect's structures."]}}